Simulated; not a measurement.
{"formula": "Y3HfAl8", "space_group": "P3m1", "property": "optical response and colour of a metal", "method": {"name": "r²SCAN", "program": "dft", "known_error": "In our tests on 21 metals, its reflectance near 633 nm missed the measured one by 4 percentage points in the median, but by 19 to 28 in copper, TiN and AuAl₂, and in an earlier test by 38 in VN."}, "notes": ["The spectrum is that of independent particles, without local fields or spin–orbit coupling. The free electrons' damping isn't calculated, but taken as 0.1 eV. The transitions between bands are smeared by 0.1 eV, and their lifetimes, which would smooth peaks and dips, are left out.", "A reflectance is a flat surface's at normal incidence, and the colour is that of its mirror reflection in daylight. They and ε are means over polarisations. The film is free-standing and has that mean ε, and the sunlight is AM1.5G. The sphere is far smaller than the wavelength, and a value for a range is a mean over photon energy.", "The lowest plasmon is taken as the first energy at which ε₁ rises through zero with an ε₂ under 2, or under 5 if that zero is sharp. The strongest peak of energy loss can lie far higher. Over 8 eV ε₁ often grazes zero, so the plasmon can be many eV wide, and another zero could have counted. Its energy hasn't been tested against measurement."], "values": {"unscreened_plasma_energy_of_free_electrons_eV": 3.23, "least_unscreened_plasma_energy_over_polarisations_eV": 2.81, "polarisation_of_plasmon_and_onset": "across c", "lowest_plasmon_eV": 14.81, "interband_onset_eV": null, "reflectance_percent": {"450 nm": 56, "550 nm": 58, "633 nm": 57, "650 nm": 56}, "permittivity_at_633_nm": {"ε1": 4.7, "ε2": 28}, "interband_ε2": {"0.5 eV": 73, "0.75 eV": 41, "1 eV": 38, "1.25 eV": 29, "1.5 eV": 24, "2 eV": 28, "3 eV": 20, "5 eV": 8.6}, "colour_CIELAB": {"L*": 80, "a*": 0, "b*": 1, "C*": 1}, "sunlight_absorbed_by_an_opaque_piece_percent": 41, "daylight_through_a_10_nm_film_percent": 17, "width_of_hyperbolic_range_eV": 0.0, "absorption_of_a_small_sphere_in_water_um2_per_um3": {"400 to 700 nm": 11, "700 to 1350 nm": 4.6}, "mean_interband_ε2_from_800_to_2500_nm": 37}, "structure": {"cell": {"a": 5.441, "c": 9.071}, "sites": [["Y", "1a", 0, 0, 0], ["Y", "1a", 0, 0, 0.3674], ["Y", "1b", "1/3", "2/3", 0.5055], ["Hf", "1b", "1/3", "2/3", 0.8676], ["Al", "1c", "2/3", "1/3", 0.4376], ["Al", "1c", "2/3", "1/3", 0.935], ["Al", "3d", 0.4961, 0.5039, 0.1795], ["Al", "3d", 0.8365, 0.1635, 0.6927]], "relaxed_in": "r²SCAN", "starting_structure": "a calculated one from the Alexandria database"}, "ground_state": {"method": "r²SCAN", "program": "dft", "energy_above_hull_meV_per_atom": 38, "magnetic_order": "none"}, "notes_on_the_results": {"notes": ["The free electrons' plasma energy is 3.23 eV (3.4 across c and 2.8 along c). The plasmon is given for light polarised across c, where the crystal conducts best. That polarisation's ε₁ first rises through zero at 0.85 eV, but with an ε₂ of 32 that is too damped to count as a plasmon. The lowest zero that is sharp, or has little loss, is the plasmon at 14.81 eV.", "For light polarised across c, the ε₂ of the transitions between bands is already over 1 at 0.3 eV, the lowest energy that is looked at, so no onset is given. A clear window, in which it stays under 1 just above the plasmon, is looked for only where the plasmon lies under 5 eV.", "The absorption of a small sphere of it in water has no strong, clear peak between 0.5 and 5 eV, but rises to 58 μm² per μm³ by 5 eV. The sphere's plasmon needs ε₁ near −3.5 and a small ε₂.", "From 0.86 eV to 1.63 eV, ε₁ is negative for one polarisation and positive for another, and that is the widest of several such stretches. But to count as hyperbolic it has to be larger in size than ε₂ in both, and no such range is 0.05 eV wide. Within that stretch it comes nearest at 1.33 eV, where ε is 5.9 + 26i across c and −6.5 + 29i along c."]}, "run_times": {"this_property": ["r²SCAN single point with independent-particle optics (12 atoms, 320 k-points, 131 bands, k·p interpolation between the k-points): 76 s on 4 vCPUs (AMD EPYC)."]}}